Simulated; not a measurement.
{"material": "amorphous Dy₀.₈Zr₀.₂O₁.₆ on 4H-SiC", "family": "amorphous insulators on GaN and silicon carbide", "design": {"channel": "4H-SiC", "host": "Dy", "guest": "Zr", "share": 0.2, "nitrogen": 0}, "what": "one cell of amorphous Dy₀.₈Zr₀.₂O₁.₆", "formula": "Dy32Zr8O64", "method": "Quenched from the melt with the learned potential PET-MAD, which also gave the vibrations, and relaxed with its cell in r²SCAN (our DFT code). The gap with vibrations is from one snapshot, so its difference from the gap at rest is noisy. A gap is at Γ. It passes over one filled level for every 20 anions, and up to as many empty ones that are spread over fewer than ten atoms. The optical permittivity is from r²SCAN in VASP.", "check_against_measurements": {"summary": "Barriers for holes were compared with 18 photoemission values from three groups, mostly of simple oxides on GaN. A change of insulator within one group's values was 0.63 eV off, against 1.03 eV for predicting no change, but among the metal oxides alone it was hardly better than predicting no change. Barriers for electrons failed the same check (1.6 eV off, no better than no change), and oxynitrides, the interface's own dipole and the other properties are unchecked.", "properties": {"barrier for holes": {"bar": "missed, with an error in a change of 0.63 eV, where 0.5 was allowed and predicting no change gives 1.03", "least_change_taken_as_resolved": "0.65 eV"}}, "failed": {"barrier for electrons": "an error in a change of 1.63 eV, against a bar of 0.50 and 1.60 for predicting no change"}}, "known_limit": "Against 12 measured cases on GaN and SiC, ten of this method's conduction edges were within about 0.8 eV, as often high as low. MgO's was about 3 eV too low, and that of an oxide of Al and Ti 1.5 eV too high. So a change in the barrier for electrons between insulators was no better than predicting none. Where our DFT code holds a lanthanide's 4f shell in the core, it uses pslibrary's PAW files with an added f projector. That projector was set by agreement with VASP, so a repeat in VASP isn't wholly independent.", "caveats": ["The learned potential treated Dy as Y. DFT has Dy with its 4f shell in the core, so the edges leave out any 4f levels.", "By our own rule, a cell is partly crystallised if its cations' strongest Bragg peak is over half a perfect crystal's. Glassy ones have 0.15 to 0.4 of it, and some lie between.", "The hybrid's gaps of these glasses can miss those of real films by about 2 eV either way. Silica's is 9.9 eV against a measured 8.9 (Afanas'ev and Stesmans, 2000), and MgO's barriers on GaN are 2.3 eV for holes and 0.1 for electrons, against a measured 1.2 and 2.8 (Supardan and colleagues, 2019)."], "quench_ps": 13.8, "partly_crystallised": true, "density_g_cm3": 7.55, "optical_permittivity_zz": 3.895, "gap_ev": {"r2scan": 3.667, "hse06": 4.672, "dielectric_dependent_pbe0": 5.464, "dielectric_dependent_pbe0_with_vibrations": 5.478}, "cations": {"Dy": {"anions_around": 6.281, "median_bond_angstrom": 2.285}, "Zr": {"anions_around": 5.875, "median_bond_angstrom": 2.112}}, "largest_force_left_ev_angstrom": 0.032, "structure_from_learned_potential": {"lattice_angstrom": [[11.573, 0.0, 0.0], [0.0, 11.573, 0.0], [0.0, 0.0, 11.573]], "sites_fractional": [["O", 0.0046, 0.6815, 0.1906], ["O", 0.8588, 0.0223, 0.5683], ["O", 0.322, 0.3808, 0.7705], ["O", 0.7789, 0.8144, 0.1108], ["O", 0.149, 0.3694, 0.0189], ["O", 0.2655, 0.8266, 0.17], ["Zr", 0.3247, 0.0033, 0.1079], ["Zr", 0.9332, 0.8149, 0.7691], ["Dy", 0.8521, 0.6539, 0.0492], ["O", 0.3537, 0.0082, 0.2868], ["Dy", 0.0318, 0.1017, 0.2191], ["O", 0.8627, 0.0005, 0.8165], ["O", 0.9127, 0.2607, 0.5546], ["Dy", 0.987, 0.6538, 0.3879], ["Dy", 0.5535, 0.517, 0.0129], ["O", 0.9127, 0.2762, 0.3016], ["Dy", 0.3409, 0.6275, 0.1615], ["Zr", 0.6051, 0.1133, 0.079], ["O", 0.5466, 0.8347, 0.8396], ["O", 0.4662, 0.0815, 0.4717], ["Dy", 0.6043, 0.8161, 0.0296], ["Dy", 0.6511, 0.6622, 0.7583], ["Dy", 0.7937, 0.1559, 0.4285], ["O", 0.8891, 0.2895, 0.8058], ["O", 0.3686, 0.2871, 0.3077], ["O", 0.3791, 0.2851, 0.5615], ["Dy", 0.2922, 0.1455, 0.4205], ["O", 0.2081, 0.1274, 0.1445], ["O", 0.4224, 0.8483, 0.4457], ["O", 0.7621, 0.5063, 0.7515], ["Dy", 0.7124, 0.8389, 0.5294], ["O", 0.5196, 0.9624, 0.1505], ["O", 0.0048, 0.9427, 0.1306], ["O", 0.5421, 0.3362, 0.7195], ["Zr", 0.8865, 0.1395, 0.6951], ["O", 0.9373, 0.5061, 0.5132], ["Dy", 0.0107, 0.94, 0.4875], ["O", 0.3239, 0.6582, 0.3443], ["O", 0.2991, 0.8393, 0.7094], ["Dy", 0.0821, 0.5014, 0.1481], ["O", 0.5217, 0.5306, 0.2066], ["O", 0.9005, 0.4741, 0.1018], ["O", 0.1895, 0.6154, 0.0338], ["Dy", 0.5397, 0.3625, 0.3188], ["Dy", 0.8634, 0.9884, 0.0097], ["Dy", 0.9354, 0.4765, 0.7018], ["Dy", 0.1955, 0.0027, 0.7733], ["O", 0.4703, 0.485, 0.4528], ["O", 0.954, 0.7873, 0.9407], ["O", 0.5979, 0.6859, 0.5705], ["Dy", 0.4288, 0.4792, 0.6487], ["O", 0.9477, 0.1796, 0.047], ["Dy", 0.5072, 0.6653, 0.4054], ["Dy", 0.254, 0.845, 0.3545], ["O", 0.7071, 0.1725, 0.6877], ["O", 0.4191, 0.1461, 0.0484], ["O", 0.6871, 0.6533, 0.9608], ["O", 0.0993, 0.4027, 0.7873], ["O", 0.6214, 0.8057, 0.333], ["O", 0.4538, 0.6984, 0.0307], ["O", 0.9989, 0.6587, 0.7193], ["O", 0.604, 0.9517, 0.617], ["Dy", 0.0547, 0.2484, 0.9038], ["Dy", 0.2108, 0.2651, 0.6653], ["O", 0.242, 0.6245, 0.8085], ["O", 0.6754, 0.9799, 0.9734], ["O", 0.636, 0.2675, 0.4576], ["Zr", 0.5391, 0.2086, 0.5927], ["O", 0.2596, 0.5441, 0.5728], ["Dy", 0.1756, 0.6969, 0.6462], ["Zr", 0.5197, 0.9591, 0.3414], ["O", 0.8745, 0.8048, 0.4194], ["Zr", 0.2334, 0.4738, 0.8892], ["O", 0.6941, 0.397, 0.9945], ["O", 0.6296, 0.2578, 0.1834], ["O", 0.1548, 0.2989, 0.471], ["O", 0.2412, 0.1771, 0.8521], ["Dy", 0.6409, 0.0123, 0.791], ["O", 0.9168, 0.0342, 0.3475], ["O", 0.3876, 0.4078, 0.9871], ["Dy", 0.7984, 0.9078, 0.2705], ["O", 0.2567, 0.074, 0.6072], ["Dy", 0.7056, 0.3334, 0.8183], ["O", 0.0578, 0.1399, 0.7355], ["O", 0.0611, 0.889, 0.6827], ["O", 0.7672, 0.0756, 0.1527], ["O", 0.114, 0.767, 0.4652], ["O", 0.6105, 0.1841, 0.9182], ["Dy", 0.3041, 0.2981, 0.1249], ["Dy", 0.8126, 0.3077, 0.1193], ["Dy", 0.4202, 0.9511, 0.6132], ["Dy", 0.2766, 0.4602, 0.4016], ["O", 0.262, 0.4628, 0.2083], ["Dy", 0.4253, 0.2374, 0.8639], ["O", 0.4702, 0.1, 0.7333], ["O", 0.1459, 0.0144, 0.3788], ["O", 0.2515, 0.9192, 0.959], ["O", 0.0779, 0.4888, 0.339], ["Zr", 0.9955, 0.36, 0.4326], ["Dy", 0.3796, 0.7455, 0.8605], ["O", 0.4854, 0.5853, 0.8051], ["Dy", 0.1111, 0.7983, 0.063], ["O", 0.6801, 0.0121, 0.3825], ["O", 0.781, 0.7933, 0.7021]]}, "structure_after_r2scan": {"lattice_angstrom": [[11.832, 0.18, -0.182], [0.18, 11.152, -0.001], [-0.182, -0.001, 11.596]], "sites_fractional": [["O", 0.0103, 0.6821, 0.1828], ["O", 0.8599, 0.0279, 0.5652], ["O", 0.3209, 0.3811, 0.7738], ["O", 0.7765, 0.8079, 0.1186], ["O", 0.153, 0.3632, 0.0185], ["O", 0.2621, 0.8232, 0.17], ["Zr", 0.3265, 0.9955, 0.1055], ["Zr", 0.9299, 0.8155, 0.7688], ["Dy", 0.8518, 0.6503, 0.0438], ["O", 0.3548, 0.0057, 0.2844], ["Dy", 0.0363, 0.0999, 0.2209], ["O", 0.867, 0.006, 0.8193], ["O", 0.9132, 0.2775, 0.5621], ["Dy", 0.9909, 0.6589, 0.3778], ["Dy", 0.5514, 0.5152, 0.0171], ["O", 0.9049, 0.2825, 0.3061], ["Dy", 0.3415, 0.6238, 0.1605], ["Zr", 0.6037, 0.1157, 0.0783], ["O", 0.5398, 0.8398, 0.8295], ["O", 0.4633, 0.0816, 0.4741], ["Dy", 0.6046, 0.8155, 0.0305], ["Dy", 0.6453, 0.6646, 0.7605], ["Dy", 0.794, 0.1656, 0.4303], ["O", 0.8899, 0.2931, 0.8097], ["O", 0.3696, 0.282, 0.3098], ["O", 0.3762, 0.2859, 0.565], ["Dy", 0.2912, 0.1452, 0.4245], ["O", 0.2077, 0.121, 0.135], ["O", 0.4242, 0.8459, 0.4459], ["O", 0.7615, 0.5078, 0.7461], ["Dy", 0.717, 0.8361, 0.531], ["O", 0.5263, 0.9605, 0.1547], ["O", 0.0056, 0.9405, 0.1313], ["O", 0.5399, 0.3352, 0.7222], ["Zr", 0.8885, 0.1438, 0.6975], ["O", 0.9417, 0.5179, 0.5057], ["Dy", 0.0123, 0.9443, 0.4854], ["O", 0.3256, 0.6545, 0.344], ["O", 0.2989, 0.8323, 0.7006], ["Dy", 0.0842, 0.4977, 0.1468], ["O", 0.5199, 0.5345, 0.2144], ["O", 0.905, 0.4696, 0.1043], ["O", 0.1886, 0.6104, 0.0317], ["Dy", 0.5349, 0.3594, 0.3229], ["Dy", 0.8642, 0.9895, 0.0116], ["Dy", 0.9289, 0.4673, 0.6933], ["Dy", 0.1974, 0.9968, 0.7671], ["O", 0.4657, 0.4835, 0.4593], ["O", 0.9486, 0.7874, 0.9403], ["O", 0.5983, 0.6907, 0.5731], ["Dy", 0.4225, 0.4784, 0.6519], ["O", 0.9495, 0.1786, 0.0469], ["Dy", 0.5087, 0.6634, 0.4052], ["Dy", 0.2565, 0.8436, 0.3559], ["O", 0.7106, 0.1749, 0.6917], ["O", 0.4194, 0.1408, 0.0438], ["O", 0.6839, 0.6515, 0.9604], ["O", 0.0979, 0.4021, 0.7875], ["O", 0.6272, 0.8078, 0.3467], ["O", 0.4539, 0.7009, 0.0331], ["O", 0.9928, 0.6543, 0.7193], ["O", 0.6103, 0.9661, 0.603], ["Dy", 0.0577, 0.2434, 0.9042], ["Dy", 0.2102, 0.268, 0.666], ["O", 0.2402, 0.6279, 0.8106], ["O", 0.6789, 0.9757, 0.9727], ["O", 0.6336, 0.2703, 0.4649], ["Zr", 0.5415, 0.2033, 0.5947], ["O", 0.2507, 0.5373, 0.5745], ["Dy", 0.166, 0.6943, 0.6476], ["Zr", 0.5203, 0.9631, 0.3457], ["O", 0.876, 0.8097, 0.4219], ["Zr", 0.2297, 0.4735, 0.8922], ["O", 0.6988, 0.4002, 0.9958], ["O", 0.6215, 0.2642, 0.1803], ["O", 0.1538, 0.2932, 0.4712], ["O", 0.2438, 0.173, 0.8478], ["Dy", 0.6503, 0.0078, 0.7878], ["O", 0.916, 0.0388, 0.3449], ["O", 0.3856, 0.413, 0.9931], ["Dy", 0.7916, 0.9143, 0.273], ["O", 0.2623, 0.0683, 0.607], ["Dy", 0.7049, 0.3365, 0.8192], ["O", 0.0593, 0.1396, 0.7311], ["O", 0.0579, 0.8848, 0.683], ["O", 0.7692, 0.0858, 0.1473], ["O", 0.1153, 0.7688, 0.4607], ["O", 0.6092, 0.1874, 0.919], ["Dy", 0.3071, 0.2928, 0.1237], ["Dy", 0.8127, 0.3029, 0.1212], ["Dy", 0.428, 0.941, 0.618], ["Dy", 0.2778, 0.4575, 0.4031], ["O", 0.2616, 0.4602, 0.2099], ["Dy", 0.4261, 0.2332, 0.8609], ["O", 0.4774, 0.0953, 0.7336], ["O", 0.1448, 0.0181, 0.3753], ["O", 0.2554, 0.9091, 0.9531], ["O", 0.0818, 0.4857, 0.3364], ["Zr", 0.9975, 0.3639, 0.4314], ["Dy", 0.3779, 0.7474, 0.8611], ["O", 0.4872, 0.5835, 0.8094], ["Dy", 0.1108, 0.7956, 0.0579], ["O", 0.6754, 0.0315, 0.3683], ["O", 0.7713, 0.8053, 0.7151]]}, "run_times": ["r²SCAN and HSE06 on the channel's crystal in our DFT code (8 atoms): 8 s on 16 vCPUs (Intel Xeon).", "melt, quench and vibrations of the glass with PET-MAD, 6 runs (104 atoms): 1,072 to 2,290 s each on 4 vCPUs (AMD EPYC, Intel Xeon).", "r²SCAN relaxation of the glass in our DFT code, 6 runs (104 atoms): 164 to 837 s each on 16 vCPUs (Intel Xeon).", "levels of the glass in our DFT code, once with HSE06 and twice with dielectric-dependent PBE0, 6 runs (104 atoms): 377 to 529 s each on 16 vCPUs (Intel Xeon).", "melt and quench of the insulator on the channel with PET-MAD, 10 runs (271 atoms): 1,021 to 1,527 s each on 16 vCPUs (AMD EPYC, Intel Xeon).", "r²SCAN relaxation of the stack in our DFT code, 10 runs (367 atoms): 317 to 722 s each on 16 vCPUs (Intel Xeon)."]}